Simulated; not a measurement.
{"material": "amorphous Zr₀.₆Hf₀.₄O₂ on Si", "family": "amorphous insulators on silicon, germanium and other cubic channels", "design": {"channel": "Si", "host": "Zr", "guest": "Hf", "share": 0.4, "nitrogen": 0}, "what": "one periodic stack of amorphous Zr₀.₆Hf₀.₄O₂ and Si(001), with two interfaces", "formula": "Hf14Zr21O86Si88", "method": "A stack is periodic, with two abrupt interfaces on Si(001), and has no native oxide, interlayer, hydrogen or fixed charge. The insulator has just enough extra anions to take the electrons of the faces' cut bonds. The insulator was melted and quenched between the faces by the learned potential PET-MAD, with every mass set to 25 u, under restraints that keep the channel whole, its back bonds free of anions, the anions apart and the film unpolarised. Then r²SCAN relaxed it for up to about eight steps at one k-point, with the channel's inner planes held, and lined up the two sides by the potentials at their atoms. The insulator's edges are medians over 6 cells of the glass alone, which PET-MAD quenched and r²SCAN relaxed. They are from PBE0 with 1/ε∞ of exact exchange, in one snapshot of PET-MAD's zero-point and 300 K vibrations. The channel's edges are HSE06's at r²SCAN's lattice, with the valence edge raised as spin–orbit coupling raises r²SCAN's. The code is our DFT code, but for the channel's lattice and spin–orbit shift and the glass's ε∞, which are VASP's.", "check_against_measurements": {"summary": "This method failed its check, against internal photoemission from one group on 12 channels and photoemission from seven groups on silicon. Between channels, a change in the insulator's conduction edge over the channel's valence edge was 0.68 eV off (root mean square), where 0.5 was allowed and predicting no change gives 0.70. A change of insulator was 0.69 eV off for electrons, against 0.64, and 0.87 for holes, against 0.92. Without silica, both were about twice as far off as predicting no change. Against internal photoemission, the conduction edges of insulators other than silica lay 0.5 eV too low on silicon, on average, and 0.5 eV too high on germanium. Barriers for holes were 0.7 eV too high on average, and Al₂O₃'s and HfO₂'s on silicon 0.9 to 2.3 eV too high. Nine of the alloy channels weren't compared, SiGe among them. The channel's gap, which the barrier for electrons subtracts, is unchecked, as are the density, the permittivity and the bonds.", "properties": {}}, "caveats": ["The potential feels no long-range field, and it sets where the ions near the interface end up, and so the interface's dipole. Melting eight pairs again in r²SCAN moved their mean barriers by up to 0.7 eV, and the standard errors leave that out.", "A stack has a gap if r²SCAN gives it over 0.3 eV at its one k-point. The others are averaged in, and the mean is unsound if they are the majority.", "By our own rule, a cell is partly crystallised if its cations' strongest Bragg peak is over half a perfect crystal's. Glassy ones have 0.15 to 0.4 of it, and some lie between.", "The hybrid's gaps of these glasses can miss those of real films by about 2 eV either way. Silica's is 9.9 eV against a measured 8.9 (Afanas'ev and Stesmans, 2000)."], "why_null": "On silicon, melts by this potential put the conduction edges of Al₂O₃, AlN and ZrO₂ 0.9 to 1.7 eV below those from internal photoemission, so such melts' barriers are left null where the cations are mostly Al or mostly Zr.", "against_photoemission": "This very pair wasn't compared. In the check's ZrO₂ on Si, the insulator's conduction edge over the channel's valence edge is 0.57 eV below the median of 3 series of measurements (whose values span 1.0 eV), and the barrier for holes is 0.30 eV above the median of 3 series of measurements (whose values span 0.6 eV). This design may miss by another amount.", "this_stack": {"electron_barrier_ev": null, "hole_barrier_ev": null, "r2scan_gap_at_one_k_point_ev": 1.216}, "mean_of_all_stacks": {"electron_barrier_ev": null, "hole_barrier_ev": null, "percent_with_a_gap": 100.0}, "partly_crystallised": false, "strongest_bragg_peak_of_the_cations": 0.337, "mean_atom_of_the_channel_faces": {"bonds_to_insulator_anions": 2.0, "bonds_to_insulator_cations": 0.0, "bonds_along_the_face": 0.0, "share_with_under_four_bonds": 0.0}, "largest_force_left_ev_angstrom": 0.237, "quench_ps": 13.8, "structure_from_learned_potential": {"lattice_angstrom": [[10.88, 0.0, 0.0], [0.0, 10.88, 0.0], [0.0, 0.0, 29.637]], "sites_fractional": [["Si", 0.01, 0.0206, 0.4615], ["Si", 0.2285, 0.213, 0.458], ["Si", 0.9674, 0.4718, 0.4521], ["Si", 0.2738, 0.7591, 0.4673], ["Si", 0.4715, 0.9779, 0.4635], ["Si", 0.7504, 0.2838, 0.4572], ["Si", 0.5175, 0.5229, 0.454], ["Si", 0.7415, 0.7075, 0.4665], ["Si", 0.1246, 0.366, 0.4144], ["Si", 0.3704, 0.1116, 0.4116], ["Si", 0.1214, 0.8674, 0.4201], ["Si", 0.373, 0.6325, 0.413], ["Si", 0.6198, 0.3814, 0.4073], ["Si", 0.8653, 0.1281, 0.4166], ["Si", 0.6302, 0.8698, 0.4224], ["Si", 0.867, 0.6191, 0.4096], ["Si", 0.9961, 0.2458, 0.3678], ["Si", 0.2423, 0.9892, 0.3678], ["Si", 0.9997, 0.7495, 0.3692], ["Si", 0.2485, 0.4987, 0.369], ["Si", 0.4945, 0.2449, 0.3671], ["Si", 0.7461, 0.9965, 0.3709], ["Si", 0.5046, 0.755, 0.3692], ["Si", 0.7465, 0.5001, 0.3631], ["Si", 0.125, 0.125, 0.3212], ["Si", 0.375, 0.375, 0.3212], ["Si", 0.125, 0.625, 0.3212], ["Si", 0.375, 0.875, 0.3212], ["Si", 0.625, 0.125, 0.3212], ["Si", 0.875, 0.375, 0.3212], ["Si", 0.625, 0.625, 0.3212], ["Si", 0.875, 0.875, 0.3212], ["Si", 0.0, 0.0, 0.2753], ["Si", 0.25, 0.25, 0.2753], ["Si", 0.0, 0.5, 0.2753], ["Si", 0.25, 0.75, 0.2753], ["Si", 0.5, 0.0, 0.2753], ["Si", 0.75, 0.25, 0.2753], ["Si", 0.5, 0.5, 0.2753], ["Si", 0.75, 0.75, 0.2753], ["Si", 0.125, 0.375, 0.2294], ["Si", 0.375, 0.125, 0.2294], ["Si", 0.125, 0.875, 0.2294], ["Si", 0.375, 0.625, 0.2294], ["Si", 0.625, 0.375, 0.2294], ["Si", 0.875, 0.125, 0.2294], ["Si", 0.625, 0.875, 0.2294], ["Si", 0.875, 0.625, 0.2294], ["Si", 0.0, 0.25, 0.1836], ["Si", 0.25, 0.0, 0.1836], ["Si", 0.0, 0.75, 0.1836], ["Si", 0.25, 0.5, 0.1836], ["Si", 0.5, 0.25, 0.1836], ["Si", 0.75, 0.0, 0.1836], ["Si", 0.5, 0.75, 0.1836], ["Si", 0.75, 0.5, 0.1836], ["Si", 0.125, 0.125, 0.1377], ["Si", 0.375, 0.375, 0.1377], ["Si", 0.125, 0.625, 0.1377], ["Si", 0.375, 0.875, 0.1377], ["Si", 0.625, 0.125, 0.1377], ["Si", 0.875, 0.375, 0.1377], ["Si", 0.625, 0.625, 0.1377], ["Si", 0.875, 0.875, 0.1377], ["Si", 0.9992, 0.0016, 0.0884], ["Si", 0.2499, 0.2504, 0.0896], ["Si", 0.9957, 0.5048, 0.0912], ["Si", 0.2452, 0.7552, 0.0946], ["Si", 0.5014, 0.9993, 0.0905], ["Si", 0.7599, 0.2407, 0.0919], ["Si", 0.5012, 0.4984, 0.0921], ["Si", 0.7512, 0.7495, 0.0888], ["Si", 0.1232, 0.3831, 0.046], ["Si", 0.3763, 0.1231, 0.0433], ["Si", 0.1237, 0.8692, 0.0445], ["Si", 0.372, 0.6334, 0.0517], ["Si", 0.6317, 0.3661, 0.0504], ["Si", 0.8836, 0.1282, 0.0376], ["Si", 0.6295, 0.8777, 0.0422], ["Si", 0.8739, 0.625, 0.0403], ["Si", 0.987, 0.2931, 0.9932], ["Si", 0.2662, 0.9756, 0.9998], ["Si", 0.0263, 0.7262, 0.994], ["Si", 0.2369, 0.5286, 0.0048], ["Si", 0.5342, 0.2252, 0.0024], ["Si", 0.7366, 0.016, 0.9922], ["Si", 0.4714, 0.772, 0.0036], ["Si", 0.7573, 0.473, 0.0004], ["Zr", 0.0531, 0.8431, 0.6552], ["Zr", 0.4991, 0.9825, 0.6909], ["Hf", 0.4277, 0.7295, 0.7555], ["O", 0.2248, 0.451, 0.8377], ["O", 0.0329, 0.8057, 0.8526], ["Hf", 0.23, 0.3349, 0.7776], ["O", 0.7303, 0.2944, 0.6518], ["O", 0.0085, 0.9924, 0.7885], ["Hf", 0.8379, 0.139, 0.6437], ["O", 0.2606, 0.2086, 0.8927], ["O", 0.3861, 0.1099, 0.671], ["O", 0.4833, 0.4251, 0.6677], ["O", 0.1943, 0.3396, 0.6445], ["O", 0.1516, 0.4618, 0.7397], ["O", 0.55, 0.2029, 0.5832], ["O", 0.8555, 0.6453, 0.7608], ["O", 0.311, 0.2439, 0.5021], ["O", 0.6226, 0.6147, 0.4769], ["O", 0.5088, 0.8336, 0.8333], ["O", 0.8045, 0.7138, 0.5172], ["O", 0.0648, 0.2841, 0.947], ["O", 0.7632, 0.5573, 0.8448], ["O", 0.7828, 0.1041, 0.8074], ["O", 0.2202, 0.8205, 0.6266], ["O", 0.1348, 0.6241, 0.9819], ["O", 0.6491, 0.2639, 0.4969], ["O", 0.3262, 0.6138, 0.8948], ["O", 0.6827, 0.7024, 0.6382], ["O", 0.469, 0.3937, 0.8824], ["O", 0.0235, 0.5595, 0.4903], ["O", 0.9747, 0.2497, 0.6301], ["Zr", 0.873, 0.915, 0.5653], ["Zr", 0.1688, 0.9744, 0.7549], ["O", 0.6154, 0.756, 0.7531], ["O", 0.484, 0.9395, 0.6159], ["O", 0.4811, 0.6933, 0.5648], ["Zr", 0.3915, 0.7732, 0.6238], ["Zr", 0.7442, 0.6955, 0.7043], ["O", 0.3536, 0.9085, 0.7531], ["Hf", 0.1132, 0.3443, 0.8854], ["O", 0.3316, 0.3235, 0.7156], ["Zr", 0.0458, 0.6239, 0.5508], ["O", 0.0436, 0.6207, 0.7996], ["O", 0.4223, 0.3861, 0.5758], ["O", 0.4963, 0.2936, 0.9555], ["Hf", 0.5144, 0.4247, 0.7367], ["O", 0.1186, 0.1198, 0.4744], ["Hf", 0.3485, 0.5465, 0.5562], ["O", 0.8184, 0.8796, 0.7429], ["O", 0.9325, 0.5241, 0.5868], ["O", 0.6738, 0.0285, 0.6763], ["Hf", 0.2873, 0.4817, 0.6764], ["O", 0.8569, 0.1646, 0.7134], ["O", 0.1263, 0.5798, 0.6649], ["Hf", 0.5847, 0.3637, 0.6186], ["Hf", 0.0247, 0.4273, 0.6316], ["Hf", 0.4911, 0.5065, 0.9356], ["O", 0.5337, 0.5711, 0.7884], ["Zr", 0.4198, 0.7853, 0.896], ["O", 0.6837, 0.515, 0.715], ["Zr", 0.9032, 0.8882, 0.8975], ["O", 0.4509, 0.7975, 0.687], ["O", 0.2417, 0.8266, 0.8883], ["O", 0.3721, 0.8713, 0.4791], ["O", 0.1728, 0.506, 0.5723], ["O", 0.4073, 0.3726, 0.7917], ["Hf", 0.7431, 0.0439, 0.7459], ["Zr", 0.6586, 0.6944, 0.8226], ["Zr", 0.9162, 0.4866, 0.8285], ["O", 0.9242, 0.718, 0.6789], ["O", 0.8642, 0.3752, 0.4726], ["Zr", 0.5939, 0.0224, 0.5722], ["O", 0.0444, 0.5251, 0.8824], ["O", 0.6609, 0.5063, 0.9605], ["O", 0.8668, 0.3809, 0.9826], ["O", 0.9302, 0.4608, 0.69], ["O", 0.9481, 0.9705, 0.5082], ["Zr", 0.6676, 0.6665, 0.5734], ["O", 0.9782, 0.7861, 0.9464], ["O", 0.7848, 0.9625, 0.9436], ["O", 0.3778, 0.5804, 0.7232], ["O", 0.6556, 0.4877, 0.579], ["O", 0.6317, 0.2878, 0.7425], ["O", 0.2566, 0.0188, 0.8193], ["O", 0.4083, 0.0003, 0.8912], ["O", 0.1398, 0.0037, 0.686], ["Zr", 0.2274, 0.1834, 0.6805], ["O", 0.5031, 0.1641, 0.8364], ["Zr", 0.4062, 0.5181, 0.8362], ["O", 0.7993, 0.8205, 0.8419], ["Zr", 0.4439, 0.0042, 0.8137], ["O", 0.5421, 0.6343, 0.8746], ["O", 0.6259, 0.1166, 0.9817], ["Zr", 0.7936, 0.3512, 0.7212], ["O", 0.3093, 0.6798, 0.8089], ["O", 0.9999, 0.045, 0.8801], ["O", 0.1163, 0.2456, 0.8237], ["O", 0.6931, 0.8663, 0.5634], ["O", 0.9337, 0.9717, 0.6309], ["Hf", 0.9427, 0.8067, 0.79], ["Zr", 0.2006, 0.0134, 0.8867], ["O", 0.1853, 0.165, 0.7461], ["Zr", 0.1619, 0.6606, 0.8561], ["O", 0.448, 0.4611, 0.498], ["Hf", 0.0279, 0.598, 0.7249], ["O", 0.2443, 0.6838, 0.5146], ["O", 0.199, 0.0209, 0.9543], ["O", 0.3517, 0.5897, 0.6236], ["O", 0.0855, 0.7966, 0.737], ["O", 0.3347, 0.4744, 0.9688], ["O", 0.5084, 0.0532, 0.5108], ["O", 0.5592, 0.0229, 0.7563], ["O", 0.9977, 0.7848, 0.5847], ["O", 0.4997, 0.7043, 0.9547], ["Hf", 0.4784, 0.2768, 0.524], ["O", 0.8933, 0.3541, 0.7805], ["Zr", 0.9429, 0.1661, 0.8249], ["Zr", 0.4402, 0.2019, 0.8959], ["O", 0.3732, 0.8748, 0.982], ["O", 0.9327, 0.3187, 0.8668], ["O", 0.7731, 0.0807, 0.5815]]}, "structure_after_r2scan": {"lattice_angstrom": [[10.88, 0.0, 0.0], [0.0, 10.88, 0.0], [0.0, 0.0, 29.637]], "sites_fractional": [["Si", 0.0136, 0.0209, 0.4617], ["Si", 0.2297, 0.2129, 0.4575], ["Si", 0.9694, 0.4731, 0.4514], ["Si", 0.2758, 0.7617, 0.4668], ["Si", 0.4727, 0.9781, 0.4625], ["Si", 0.7541, 0.2867, 0.4574], ["Si", 0.5202, 0.5254, 0.4538], ["Si", 0.7431, 0.7092, 0.4656], ["Si", 0.1262, 0.3662, 0.4146], ["Si", 0.3719, 0.1123, 0.4114], ["Si", 0.1223, 0.8677, 0.4202], ["Si", 0.3737, 0.6329, 0.4132], ["Si", 0.6219, 0.3819, 0.4078], ["Si", 0.8674, 0.1286, 0.4176], ["Si", 0.6322, 0.871, 0.4226], ["Si", 0.8681, 0.6196, 0.4093], ["Si", 0.997, 0.2464, 0.368], ["Si", 0.2431, 0.9895, 0.3675], ["Si", 0.0005, 0.7501, 0.3687], ["Si", 0.2491, 0.4987, 0.3688], ["Si", 0.4958, 0.2461, 0.367], ["Si", 0.748, 0.9981, 0.3707], ["Si", 0.5054, 0.7553, 0.3691], ["Si", 0.7468, 0.5007, 0.3628], ["Si", 0.125, 0.125, 0.3212], ["Si", 0.375, 0.375, 0.3212], ["Si", 0.125, 0.625, 0.3212], ["Si", 0.375, 0.875, 0.3212], ["Si", 0.625, 0.125, 0.3212], ["Si", 0.875, 0.375, 0.3212], ["Si", 0.625, 0.625, 0.3212], ["Si", 0.875, 0.875, 0.3212], ["Si", 0.0, 0.0, 0.2753], ["Si", 0.25, 0.25, 0.2753], ["Si", 0.0, 0.5, 0.2753], ["Si", 0.25, 0.75, 0.2753], ["Si", 0.5, 0.0, 0.2753], ["Si", 0.75, 0.25, 0.2753], ["Si", 0.5, 0.5, 0.2753], ["Si", 0.75, 0.75, 0.2753], ["Si", 0.125, 0.375, 0.2294], ["Si", 0.375, 0.125, 0.2294], ["Si", 0.125, 0.875, 0.2294], ["Si", 0.375, 0.625, 0.2294], ["Si", 0.625, 0.375, 0.2294], ["Si", 0.875, 0.125, 0.2294], ["Si", 0.625, 0.875, 0.2294], ["Si", 0.875, 0.625, 0.2294], ["Si", 0.0, 0.25, 0.1836], ["Si", 0.25, 0.0, 0.1836], ["Si", 0.0, 0.75, 0.1836], ["Si", 0.25, 0.5, 0.1836], ["Si", 0.5, 0.25, 0.1836], ["Si", 0.75, 0.0, 0.1836], ["Si", 0.5, 0.75, 0.1836], ["Si", 0.75, 0.5, 0.1836], ["Si", 0.125, 0.125, 0.1377], ["Si", 0.375, 0.375, 0.1377], ["Si", 0.125, 0.625, 0.1377], ["Si", 0.375, 0.875, 0.1377], ["Si", 0.625, 0.125, 0.1377], ["Si", 0.875, 0.375, 0.1377], ["Si", 0.625, 0.625, 0.1377], ["Si", 0.875, 0.875, 0.1377], ["Si", 0.9991, 0.0025, 0.0885], ["Si", 0.2499, 0.2507, 0.0897], ["Si", 0.9984, 0.5025, 0.0908], ["Si", 0.2456, 0.7551, 0.0945], ["Si", 0.5014, 1.0, 0.0906], ["Si", 0.7604, 0.2414, 0.0918], ["Si", 0.5014, 0.4987, 0.0926], ["Si", 0.7516, 0.7496, 0.0894], ["Si", 0.127, 0.3822, 0.0442], ["Si", 0.3778, 0.1262, 0.0433], ["Si", 0.1238, 0.8713, 0.0447], ["Si", 0.375, 0.6341, 0.0518], ["Si", 0.6319, 0.3686, 0.051], ["Si", 0.8863, 0.1311, 0.037], ["Si", 0.6304, 0.8785, 0.0425], ["Si", 0.8757, 0.6257, 0.0414], ["Si", 0.9877, 0.2973, 0.9912], ["Si", 0.2671, 0.9791, 0.0009], ["Si", 0.0282, 0.7253, 0.9956], ["Si", 0.2417, 0.5309, 0.0046], ["Si", 0.5369, 0.2285, 0.0027], ["Si", 0.738, 0.0186, 0.994], ["Si", 0.4709, 0.7756, 0.0041], ["Si", 0.7589, 0.4757, 0.002], ["Zr", 0.057, 0.849, 0.6605], ["Zr", 0.5095, 0.978, 0.6926], ["Hf", 0.4273, 0.7353, 0.753], ["O", 0.2286, 0.4562, 0.8354], ["O", 0.0231, 0.8033, 0.8497], ["Hf", 0.2422, 0.3362, 0.778], ["O", 0.7334, 0.2974, 0.6478], ["O", 0.0181, 0.0034, 0.791], ["Hf", 0.8483, 0.1457, 0.6398], ["O", 0.2633, 0.2223, 0.8919], ["O", 0.4034, 0.11, 0.6723], ["O", 0.4905, 0.4295, 0.6663], ["O", 0.204, 0.3368, 0.6432], ["O", 0.1674, 0.4597, 0.7381], ["O", 0.5509, 0.2039, 0.5819], ["O", 0.8136, 0.6767, 0.7753], ["O", 0.3118, 0.2481, 0.5015], ["O", 0.6247, 0.6167, 0.4773], ["O", 0.5102, 0.8417, 0.8333], ["O", 0.8078, 0.7146, 0.5162], ["O", 0.0563, 0.2941, 0.9422], ["O", 0.7591, 0.5726, 0.8525], ["O", 0.7969, 0.1361, 0.8029], ["O", 0.2139, 0.8238, 0.6276], ["O", 0.1373, 0.625, 0.9829], ["O", 0.6532, 0.2654, 0.4974], ["O", 0.3189, 0.6262, 0.8915], ["O", 0.6921, 0.7144, 0.6374], ["O", 0.4693, 0.4045, 0.882], ["O", 0.0288, 0.5633, 0.4885], ["O", 0.9799, 0.2495, 0.6174], ["Zr", 0.8778, 0.9175, 0.5661], ["Zr", 0.1791, 0.9866, 0.7554], ["O", 0.6069, 0.7828, 0.7462], ["O", 0.4884, 0.9398, 0.6151], ["O", 0.484, 0.6944, 0.5643], ["Zr", 0.3863, 0.7799, 0.6211], ["Zr", 0.7405, 0.709, 0.7044], ["O", 0.3637, 0.9196, 0.7524], ["Hf", 0.1097, 0.3585, 0.8812], ["O", 0.3458, 0.3267, 0.7157], ["Zr", 0.0476, 0.6335, 0.5481], ["O", 0.0391, 0.6331, 0.7917], ["O", 0.4236, 0.388, 0.5752], ["O", 0.5024, 0.3, 0.9557], ["Hf", 0.5201, 0.4342, 0.7355], ["O", 0.1215, 0.1199, 0.4755], ["Hf", 0.3514, 0.5488, 0.5555], ["O", 0.8255, 0.9022, 0.742], ["O", 0.9364, 0.5281, 0.5812], ["O", 0.6802, 0.0347, 0.676], ["Hf", 0.2918, 0.4831, 0.6752], ["O", 0.8669, 0.1806, 0.7092], ["O", 0.1271, 0.5724, 0.6641], ["Hf", 0.5856, 0.3659, 0.6163], ["Hf", 0.0391, 0.4235, 0.6207], ["Hf", 0.4979, 0.5162, 0.9357], ["O", 0.5379, 0.589, 0.787], ["Zr", 0.4183, 0.7923, 0.8955], ["O", 0.6901, 0.5287, 0.7121], ["Zr", 0.9032, 0.8857, 0.8996], ["O", 0.4378, 0.7994, 0.6843], ["O", 0.2402, 0.8384, 0.8833], ["O", 0.373, 0.8735, 0.4795], ["O", 0.1728, 0.5077, 0.5711], ["O", 0.4183, 0.3837, 0.7914], ["Hf", 0.7487, 0.0655, 0.7436], ["Zr", 0.6683, 0.7096, 0.822], ["Zr", 0.9085, 0.5123, 0.8267], ["O", 0.9273, 0.7118, 0.6912], ["O", 0.8666, 0.3788, 0.4736], ["Zr", 0.5958, 0.0243, 0.5711], ["O", 0.0445, 0.5396, 0.8772], ["O", 0.6644, 0.5159, 0.9622], ["O", 0.8657, 0.3836, 0.9823], ["O", 0.9341, 0.4485, 0.6767], ["O", 0.9553, 0.9678, 0.5088], ["Zr", 0.6719, 0.672, 0.5723], ["O", 0.9793, 0.7818, 0.9475], ["O", 0.7873, 0.9638, 0.9457], ["O", 0.3855, 0.582, 0.7212], ["O", 0.658, 0.4936, 0.5793], ["O", 0.641, 0.2984, 0.7408], ["O", 0.2673, 0.0327, 0.8187], ["O", 0.4097, 0.0106, 0.892], ["O", 0.1502, 0.0137, 0.6848], ["Zr", 0.2444, 0.1847, 0.6794], ["O", 0.5122, 0.172, 0.8375], ["Zr", 0.4104, 0.5306, 0.8355], ["O", 0.7905, 0.8441, 0.8455], ["Zr", 0.4538, 0.0137, 0.8134], ["O", 0.5376, 0.6413, 0.8754], ["O", 0.6284, 0.1197, 0.9825], ["Zr", 0.7954, 0.3613, 0.7135], ["O", 0.308, 0.686, 0.8047], ["O", 0.0056, 0.0422, 0.8836], ["O", 0.1197, 0.2476, 0.8227], ["O", 0.6977, 0.8699, 0.5626], ["O", 0.9365, 0.9738, 0.6334], ["Hf", 0.9463, 0.815, 0.7854], ["Zr", 0.212, 0.0267, 0.8879], ["O", 0.1931, 0.1737, 0.7447], ["Zr", 0.1625, 0.6729, 0.8511], ["O", 0.4513, 0.463, 0.4979], ["Hf", 0.0201, 0.5612, 0.7223], ["O", 0.2466, 0.6881, 0.515], ["O", 0.2028, 0.0275, 0.9549], ["O", 0.3505, 0.5944, 0.6226], ["O", 0.0913, 0.8247, 0.7367], ["O", 0.3373, 0.483, 0.9664], ["O", 0.5105, 0.0542, 0.5097], ["O", 0.5673, 0.0393, 0.7565], ["O", 0.9924, 0.7839, 0.5878], ["O", 0.4984, 0.7103, 0.9545], ["Hf", 0.4804, 0.2782, 0.5225], ["O", 0.9087, 0.4358, 0.7628], ["Zr", 0.9565, 0.1518, 0.8296], ["Zr", 0.4438, 0.216, 0.8958], ["O", 0.3718, 0.8773, 0.9827], ["O", 0.9339, 0.3362, 0.8557], ["O", 0.7763, 0.082, 0.5807]]}, "definitions": "The barrier for holes is the channel's valence edge less the insulator's, and that for electrons is the insulator's conduction edge less the channel's. By our own rule, the glass's valence edge passes over one filled level for every 20 anions, which in oxides usually puts it 0.2 to 0.7 eV under the highest, and with nitrogen can put it further. Its conduction edge passes over up to as many empty levels that are spread over fewer than ten atoms.", "run_times": ["r²SCAN and HSE06 on the channel's crystal in our DFT code (8 atoms): 26 s on 16 vCPUs (Intel Xeon).", "melt, quench and vibrations of the glass with PET-MAD, 6 runs (99 atoms): 1,718 to 1,877 s each on 4 vCPUs (AMD EPYC).", "r²SCAN relaxation of the glass in our DFT code, 6 runs (99 atoms): 141 to 843 s each on 16 vCPUs (AMD EPYC, Intel Xeon).", "levels of the glass in our DFT code, once with HSE06 and twice with dielectric-dependent PBE0, 6 runs (99 atoms): 269 to 452 s each on 16 vCPUs (AMD EPYC).", "melt and quench of the insulator on the channel with PET-MAD, 10 runs (209 atoms): 572 to 1,321 s each on 16 vCPUs (AMD EPYC, Intel Xeon).", "r²SCAN relaxation of the stack in our DFT code, 10 runs (209 atoms): 107 to 210 s each on 16 vCPUs (AMD EPYC, Intel Xeon)."]}